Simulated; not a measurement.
{"formula": "La6MgZn2", "space_group": "Immm", "property": "relaxed structure and formation energy", "method": {"name": "r²SCAN", "program": "dft", "known_error": "On alloys and other crystals with few anions or none in our tests, it missed measured formation enthalpies by 0.05 eV per atom and volumes by 1.5% on average. Its competing phases and elements may have used any of our builds. Put on one zero, their energies agreed within 0.13 meV per atom in nine of ten, but about one magnetic run in fifty ended in another state."}, "notes": ["The hull is built from a list of measured and predicted phases of these elements, in the same method. Most of those were relaxed by a learned potential and then loosely by DFT, which in a few left the potential's cell as it was.", "The states at the Fermi level are averaged over about 0.1 eV.", "A label such as La1 counts that element's sites, in the structure's order.", "The formation energy is relative to double hcp La, hcp Mg and hcp Zn.", "Our list of phases has no other structure of this formula, so none was compared."], "structure": {"cell": {"a": 10.113, "b": 10.483, "c": 10.812}, "sites": [["La", "8l", 0, 0.2794, 0.3161], ["La", "8m", 0.2132, 0, 0.2439], ["La", "8n", 0.1862, 0.2715, 0], ["Mg", "2a", 0, 0, 0], ["Mg", "2c", 0.5, 0.5, 0], ["Zn", "4e", 0.37, 0, 0], ["Zn", "4j", 0.5, 0, 0.3827]], "relaxed_in": "r²SCAN", "before_relaxation": {"source": "a calculated one from the Alexandria database", "space_group": "Immm", "cell": {"a": 10.063, "b": 10.44, "c": 10.817}, "sites": [["La", "8l", 0, 0.2775, 0.3141], ["La", "8m", 0.2107, 0, 0.2464], ["La", "8n", 0.1899, 0.2705, 0], ["Mg", "2a", 0, 0, 0], ["Mg", "2c", 0.5, 0.5, 0], ["Zn", "4e", 0.3678, 0, 0], ["Zn", "4j", 0.5, 0, 0.3813]]}}, "values": {"formation_energy_eV_per_atom": -0.129, "energy_above_hull_meV_per_atom": 62, "cohesive_energy_eV_per_atom": 3.27, "band_gap_eV": 0.0, "states_at_fermi_level_per_eV_per_atom": 1.28, "unenhanced_sommerfeld_coefficient_mJ_per_K2_per_mol_of_atoms": 3.01, "density_g_per_cm3": 5.73, "volume_Å3_per_atom": 31.84, "magnetic_order": "none", "dimensions_of_bonding": 3, "is_polar": false, "nearest_neighbours_Å": {"Zn–Zn": 2.54, "La–Zn": 3.08, "La–Mg": 3.41}, "neighbours": {"La1": "3 Zn (1 at 3.16 and 2 at 3.32 Å), 1 Mg at 3.54 Å and 9 La at 3.72 to 3.98 Å", "La2": "2 Zn at 3.08 and 3.27 Å, 2 Mg at 3.41 and 3.51 Å and 8 La at 3.72 to 3.89 Å", "La3": "3 Zn (2 at 3.30 and 1 at 3.40 Å), 2 Mg at 3.41 and 3.98 Å and 9 La at 3.77 to 3.90 Å", "Mg1": "8 La at 3.41 Å", "Mg2": "12 La (4 at 3.51, 4 at 3.54 and 4 at 3.98 Å)", "Zn1 and Zn2": "1 Zn at 2.54 to 2.63 Å and 8 La at 3.08 to 3.40 Å"}, "shortest_distances_of_other_pairs_Å": {"Mg–Zn": 3.74}, "lowest_mixture_of_other_formulas": [{"formula": "La2Zn", "space_group": "I4/mmm", "share_of_atoms": 0.667, "formation_energy_eV_per_atom": -0.242, "structure_is_by_analogy": true}, {"formula": "La4Mg", "space_group": "I4/mmm", "share_of_atoms": 0.185, "formation_energy_eV_per_atom": -0.065, "structure_is_from": "the Materials Project"}, {"formula": "LaMg", "space_group": "Pm-3m", "share_of_atoms": 0.148, "formation_energy_eV_per_atom": -0.125, "structure_is_from": "the Materials Project"}], "energy_above_that_mixture_meV_per_atom": 62}, "notes_on_the_results": {"notes": ["DFT reaches this structure both by itself and after a learned potential has taken the relaxation's first steps. No distortion of lower symmetry was looked for, except any that an order of spins or orbitals brings, so the crystal may be unstable against one.", "No lower state came from starting with parallel or opposed spins."]}, "run_times": {"relaxation_and_ground_state": ["The learned potential PET-MAD, first guess at the structure, which DFT may not use (18 atoms): 16 s on 4 vCPUs (AMD EPYC).", "r²SCAN single point, 3 runs (18 atoms): from 29 s (72 k-points, light settings) to 2.0 min (16 k-points, spin-polarised) on 4 vCPUs (Intel Xeon), summing to 4.0 min.", "r²SCAN single point, 10 runs: from 15 s (18 atoms, 72 k-points, spin-polarised, light settings) to 2.3 min (36 atoms, 36 k-points, spin-polarised, light settings) on 16 vCPUs, summing to 10 min.", "r²SCAN relaxation, 6 runs (18 atoms): from 8 s (72 k-points, 2 steps) to 11 min (72 k-points, spin-polarised, 21 steps) on 16 vCPUs, summing to 21 min.", "r²SCAN single point with band energies (18 atoms, 96 k-points, bands at 90 k-points): 26 s on 16 vCPUs (AMD EPYC).", "Together these used 8.7 vCPU-hours."]}}